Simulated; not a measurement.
{"formula": "Ta2Ni4Zn3", "space_group": "P-3m1", "property": "relaxed structure and formation energy", "method": {"name": "r²SCAN", "program": "dft", "known_error": "On alloys and other crystals with few anions or none in our tests, it missed measured formation enthalpies by 0.05 eV per atom and volumes by 1.5% on average. Its competing phases and elements may have used any of our builds. Put on one zero, their energies agreed within 0.13 meV per atom in nine of ten, but about one magnetic run in fifty ended in another state."}, "notes": ["A learned potential took the relaxation's first steps, and DFT finished it. No distortion of lower symmetry was looked for, except any that an order of spins or orbitals brings, so the crystal may be unstable against one.", "The values with spin–orbit coupling rest on a further run, with no atom moved. All the others leave it out.", "The hull is built from a list of measured and predicted phases of these elements, in the same method. Most of those were relaxed by a learned potential and then loosely by DFT, which in a few left the potential's cell as it was.", "In our tests the cohesive energies of 22 transition metals missed by 0.4 eV per atom on average, and a compound carries its elements' errors in proportion.", "The states at the Fermi level are averaged over about 0.1 eV.", "A label such as Ni1 counts that element's sites, in the structure's order.", "The formation energy is relative to bcc Ta, ferromagnetic fcc Ni and hcp Zn.", "Our list of phases has no other structure of this formula, so none was compared."], "structure": {"cell": {"a": 4.155, "c": 7.791}, "sites": [["Ta", "2d", "1/3", "2/3", 0.2178], ["Ni", "2c", 0, 0, 0.3431], ["Ni", "2d", "1/3", "2/3", 0.8962], ["Zn", "1a", 0, 0, 0], ["Zn", "2d", "1/3", "2/3", 0.5719]], "relaxed_in": "r²SCAN", "before_relaxation": {"source": "a calculated one from the Alexandria database", "space_group": "P-3m1", "cell": {"a": 4.206, "c": 7.874}, "sites": [["Ta", "2d", "1/3", "2/3", 0.2179], ["Ni", "2c", 0, 0, 0.3423], ["Ni", "2d", "1/3", "2/3", 0.8968], ["Zn", "1a", 0, 0, 0], ["Zn", "2d", "1/3", "2/3", 0.5727]]}}, "values": {"formation_energy_eV_per_atom": -0.186, "energy_above_hull_meV_per_atom": 78, "cohesive_energy_eV_per_atom": 4.51, "band_gap_eV": 0.0, "states_at_fermi_level_per_eV_per_atom": 0.63, "unenhanced_sommerfeld_coefficient_mJ_per_K2_per_mol_of_atoms": 1.49, "density_g_per_cm3": 11.3, "volume_Å3_per_atom": 12.94, "magnetic_order": "none", "formation_energy_with_spin_orbit_eV_per_atom": -0.187, "band_gap_with_spin_orbit_eV": 0.0, "states_at_fermi_level_with_spin_orbit_per_eV_per_atom": 0.65, "dimensions_of_bonding": 3, "is_polar": false, "nearest_neighbours_Å": {"Ni–Ni": 2.44, "Ni–Zn": 2.49, "Ta–Ni": 2.51}, "neighbours": {"Ta": "7 Ni (1 at 2.51, 3 at 2.56 and 3 at 2.59 Å) and 7 Zn (1 at 2.76, 3 at 2.90 and 3 at 2.94 Å)", "Ni1": "1 Ni at 2.44 Å, 7 Zn (3 at 2.49, 1 at 2.67 and 3 at 2.99 Å) and 3 Ta at 2.59 Å", "Ni2": "4 Ta (1 at 2.51 and 3 at 2.56 Å), 4 Zn at 2.53 Å and 3 Ni at 2.89 Å", "Zn1": "8 Ni (6 at 2.53 and 2 at 2.67 Å) and 6 Ta at 2.94 Å", "Zn2": "7 Ni (3 at 2.49, 1 at 2.53 and 3 at 2.99 Å), 3 Zn at 2.65 Å and 4 Ta (1 at 2.76 and 3 at 2.90 Å)"}, "lowest_mixture_of_other_formulas": [{"formula": "TaNi5Zn2", "space_group": "I4/mmm", "share_of_atoms": 0.444, "formation_energy_eV_per_atom": -0.304, "structure_is_from": "Alexandria"}, {"formula": "TaZn2", "space_group": "P6_3/mmc", "share_of_atoms": 0.333, "formation_energy_eV_per_atom": -0.16, "structure_is_from": "the Materials Project"}, {"formula": "TaNi3", "space_group": "I4/mmm", "share_of_atoms": 0.222, "formation_energy_eV_per_atom": -0.341, "structure_is_from": "the Materials Project"}], "energy_above_that_mixture_meV_per_atom": 78}, "notes_on_the_results": {"notes": ["No lower state came from starting with parallel or opposed spins."]}, "run_times": {"relaxation_and_ground_state": ["The learned potential PET-OMat, first guess at the structure, which DFT may not use (9 atoms): 8 s on 4 vCPUs (AMD EPYC).", "r²SCAN single point, 10 runs (9 atoms): from 7 s (375 k-points, light settings) to 17 s (375 k-points, spin-polarised, light settings) on 4 vCPUs (AMD EPYC), summing to 2.2 min.", "r²SCAN single point, 4 runs (18 atoms, spin-polarised, light settings): from 12 s (225 k-points) to 25 s (288 k-points) on 16 vCPUs (AMD EPYC), summing to 72 s.", "r²SCAN relaxation (9 atoms, 375 k-points, 6 steps): 8 s on 16 vCPUs (AMD EPYC).", "r²SCAN single point with band energies (9 atoms, 450 k-points, bands at 238 k-points): 10 s on 16 vCPUs (AMD EPYC).", "r²SCAN single point with density of states (9 atoms, 196 k-points, 1,568-point k-mesh for the density of states): 18 s on 4 vCPUs (AMD EPYC).", "r²SCAN+SOC single point with density of states (9 atoms, 196 k-points, 1,568-point k-mesh for the density of states): 18 s on 16 vCPUs (AMD EPYC).", "Together these used 39 vCPU-minutes."]}}